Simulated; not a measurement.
{"formula": "YAlO3", "space_group": "Pnma", "property": "the electronic and static permittivities, Born charges and optical vibrations at Γ", "method": {"name": "the dielectric response, starting from the crystal as relaxed in r²SCANh", "program": "our DFT code", "run_in": "r²SCANh", "as_run": ["Our DFT code calculated the response to a field and the vibrations at Γ by perturbation theory in r²SCANh, for the relaxed crystal. The force constants come from a coarser k-mesh than usual, and are corrected by the change that r²SCAN shows between the two."], "by_quantity": ["birefringence: r²SCANh, of the electrons alone, at long wavelengths; in size", "refractive index: r²SCANh, of the electrons alone, at long wavelengths"], "in_general": "Perturbation theory gives the electronic permittivity and, except in most magnets, the Born charges. Where it can't take the ground state's functional, another stands in. Harmonic vibrations give the ions' part. Against measurements, r²SCAN's electronic permittivity was typically 5% off (HSE06's 2%), at worst 31% high or 66% low, and the top frequency 3%. Across 120 crystals, r²SCAN's static permittivity was typically 4% off below 20, and 21% above. Our DFT code gives the electrons' response and force constants. A repeat uses VASP. Our own scripts take slopes where runs give only forces or Berry phases, impose symmetry and sum rules, find the modes, and apply Gonze and Lee's formulas."}, "notes": ["Our DFT code calculated the response to a field and the vibrations at Γ by perturbation theory in r²SCANh, for the relaxed crystal. The force constants come from a coarser k-mesh than usual, and are corrected by the change that r²SCAN shows between the two."], "structure": {"cell": {"a": 5.313, "b": 7.358, "c": 5.169}, "sites": [["Y", "4c", 0.0527, 0.25, 0.488], ["Al", "4a", 0, 0, 0], ["O", "4c", 0.4785, 0.25, 0.5835], ["O", "8d", 0.2066, 0.544, 0.7063]], "relaxed_in": "r²SCANh", "starting_structure": "a calculated one from the Materials Project"}, "values": {"electronic_permittivity": 3.71, "static_permittivity": 16.3, "refractive_index": 1.927, "birefringence": 0.028, "lowest_optical_vibration_at_Γ_in_cm⁻¹": 132, "highest_vibration_at_Γ_without_the_longitudinal_shift_in_cm⁻¹": 748, "highest_vibration_at_Γ_with_the_longitudinal_shift_in_cm⁻¹": 776}, "notes_on_the_results": {"notes": ["Electronic permittivity ε∞, with the ions held: 3.72 along a, 3.66 along b and 3.76 along c, with a mean of 3.71. Well below the gap and above the vibrations, the mean gives a refractive index of 1.927, and the birefringence is 0.028.", "Born charges in e, as means over directions: Y +3.85, Al +2.97, O1 −2.28 (principal values −2.52, −2.33 and −1.98), O2 −2.27.", "Static permittivity, with the ions free and the cell held: 15.8 along a, 16.1 along b and 17.1 along c, with a mean of 16.3. Of the 12.6 that the ions add to the mean, 2.69 comes from the vibration at 227 cm⁻¹ (kinetic energy 53% O, 37% Y and 10% Al), 2.68 from that at 237 cm⁻¹ (45% O, 42% Y and 13% Al) and 2.15 from that at 255 cm⁻¹ (46% Y, 39% O and 15% Al). The lowest vibration that adds 0.1 or more is at 166 cm⁻¹ (83% Y and 12% Al), and adds 0.22. The polar vibrations' mean frequency, weighted by what each adds and taken over inverse squares, is 272 cm⁻¹.", "Optical vibrations at Γ, without the longitudinal shift, run from 132 to 748 cm⁻¹, and number 57. The lowest one's kinetic energy is 89% Y, and the highest one's 100% O. With the field that a long polar wave brings, the highest frequency in any direction is 776 cm⁻¹, and that vibration's kinetic energy is 63% O and 33% Al."]}, "run_times": {"this_calculation": ["Our DFT code, r²SCANh DFPT Γ-point phonons with their ground state (20 atoms, 24 k-points): 16 min on 16 vCPUs (Intel Xeon).", "Our DFT code, r²SCAN DFPT Γ-point phonons with their ground state, 2 runs (20 atoms): 14 s (24 k-points) and 15 s (54 k-points) on 16 vCPUs (AMD EPYC).", "Our DFT code, r²SCANh single point (20 atoms, 18 k-points): 8 s on 16 vCPUs (Intel Xeon).", "Our DFT code, r²SCANh DFPT permittivity and Born charges with their ground state (20 atoms, 18 k-points): 2.4 min on 16 vCPUs (AMD EPYC).", "Together these used 5.0 vCPU-hours."]}}